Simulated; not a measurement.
{"formula": "Gd2Ni2Sn", "space_group": "Cmmm", "property": "Mössbauer parameters", "of": {"nucleus": "155Gd"}, "method": {"name": "r²SCAN", "program": "dft", "known_error": "In our tests its isomer shifts missed 17 measured ones by 0.02 mm/s on average, of a range of 0.7."}, "notes": ["The parameters are for atoms at rest. Velocities are for the γ ray of 86.5 keV. The coupling is eQVzz, for the ground level's tabulated quadrupole moment Q of +1270 mb (Stone, IAEA, INDC(NDS)-0833, 2021).", "The isomer shift is against a source in SmPd₃, from the density at the nucleus by a straight line that is fitted to the measured shifts of 17 sites. Thirteen of those sites are in closely related silicides, and none is in an oxide. In our tests on three metals, Vzz was 0.4 to 1.6 times the measured one.", "Spin–orbit coupling is left out, which can move the gradients at and beside Gd and Sn. In our tests it moved some heavy elements' by next to nothing, and Bi's in Bi₂Se₃ by over half.", "The gradients are those of the magnetic state, whose order, uneven filling of the orbitals or slight distortion can give a site a gradient or an asymmetry that the structure's symmetry forbids.", "The remaining notes are on the crystal's structure and ground state.", "r²SCAN can choose the wrong magnetic order in a metal."], "caution": "The crystal's structure or ground state is in some doubt; see the notes after the results.", "structure": {"cell": {"a": 3.981, "b": 13.906, "c": 3.715}, "sites": [["Gd", "4i", 0, 0.1363, 0], ["Ni", "4j", 0, 0.3018, 0.5], ["Sn", "2c", 0.5, 0, 0.5]], "relaxed_in": "r²SCAN", "starting_structure": "a calculated one from the Open Quantum Materials Database"}, "values": {"sites": {"Gd": {"isomer_shift_mm_per_s": 0.25, "quadrupole_coupling_mm_per_s": -1.91, "Vzz_1e21_V_per_m2": -4.34, "asymmetry": 0.57, "Vzz_axis": "along c"}}}, "ground_state": {"method": "r²SCAN", "program": "dft", "energy_above_hull_meV_per_atom": 34, "magnetic_order": "antiferromagnetic", "kind_of_order_is_decided_in_this_method": false}, "notes_on_the_results": {"notes": ["No hyperfine field is given, since in our tests at Eu and Gd its contact part was 3 to 8 times the whole measured field.", "The remaining notes are on the crystal's structure and ground state.", "The magnetic order is undecided, since the lowest states are too close to rank with confidence."]}, "run_times": {"this_property": ["r²SCAN single point with electric field gradients, 2 runs (10 atoms, spin-polarised): 23 s (1,024 k-points) and 51 s (2,160 k-points) on 16 vCPUs (AMD EPYC)."]}}